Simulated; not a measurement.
{"formula": "KAg2MoCl8", "space_group": "P-1", "property": "band gap", "method": {"name": "HSE06, without phonons or spin–orbit coupling", "program": "dft", "known_error": "In our tests HSE06 and r²SCAN disagreed on which magnets are half-metals, as on Co₂MnSi and Co₂FeSi, and we have no test of one spin's gap against measurement."}, "notes": ["HSE06 exaggerates a metal's splitting of the spins, and can make a half-metal of one that really has no such gap, or no moments.", "The calculation keeps the crystal's symmetry, so it could miss a gap that needs orbitals or charges to order, or atoms to pair.", "Spin–orbit coupling, which is left out, can open a gap in a partly filled 4d or 5d shell.", "An atomic sphere holds only a third to three quarters of a 4d or 5d ion's spin.", "The remaining notes are on the crystal's structure and ground state.", "r²SCAN+U+rVV10 can choose the wrong magnetic order, or give one to a crystal that really has none."], "caution": "Some of these results are doubtful; see the notes after them.", "values": {"band_gap_eV": 0.0, "gap_of_one_spin_eV": 2.53, "sizes_of_the_largest_moments_within_atomic_spheres_μB": {"Mo": 1.35, "Cl": 0.25, "Ag": 0.15}}, "structure": {"cell": {"a": 6.475, "b": 6.058, "c": 8.666, "alpha": 119.14, "beta": 90.04, "gamma": 96.16}, "sites": [["K", "1a", 0, 0, 0], ["Ag", "2i", 0.4914, 0.7534, 0.2371], ["Mo", "1b", 0, 0, 0.5], ["Cl", "2i", 0.0334, 0.6499, 0.2143], ["Cl", "2i", 0.1654, 0.7975, 0.6304], ["Cl", "2i", 0.3386, 0.1958, 0.4715], ["Cl", "2i", 0.5003, 0.2784, 0.0655]], "relaxed_in": "r²SCAN+U+rVV10 (U = 2.7 eV on Mo)", "starting_structure": "a calculated one from the Alexandria database"}, "ground_state": {"method": "r²SCAN+U+rVV10", "program": "dft", "energy_above_hull_meV_per_atom": 55, "band_gap_eV": 0.0, "magnetic_order": "ferromagnetic", "kind_of_order_is_decided_in_this_method": false}, "notes_on_the_results": {"notes": ["Those differ slightly, which adds to the error of any difference between the runs, and can by itself fail a check.", "The valence and conduction bands overlap, by at least 0.07 eV.", "It is a half-metal in HSE06: the minority spin has a gap of 2.53 eV, with the Fermi level about 0.6 eV above the gap's lower edge.", "In r²SCAN+U+rVV10 it is a half-metal too.", "The remaining notes are on the crystal's structure and ground state.", "The crystal's relaxation moved far from the starting structure.", "The magnetic order is undecided, since the states that were compared may fill their orbitals differently.", "The crystal comes out as a metal with its U, which suits insulators: a U favours moments, and an order of charges or orbitals that would open a gap can be missed."]}, "run_times": {"this_property": ["HSE06 single point with band energies, 2 runs (12 atoms, 60 k-points, bands at 7 k-points, spin-polarised): 88 s to 1.9 min each on 32 vCPUs (Intel Xeon).", "PBEsol+U single point, 4 runs (12 atoms, 12 k-points, spin-polarised): 8 to 11 s each on 4 vCPUs (Intel Xeon), summing to 38 s.", "PBEsol+U search for the lowest filling of the orbitals (12 atoms, 12 k-points, spin-polarised, light settings): 38 s on 4 vCPUs (Intel Xeon).", "PBEsol+U single point (12 atoms, 12 k-points, spin-polarised): 16 s on 4 vCPUs (Intel Xeon).", "Together these used 1.9 vCPU-hours."]}}